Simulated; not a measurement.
{"molecule": "MoO2(acac)", "what": "How (acetylacetonato)dioxomolybdenum ionises, takes up an electron and breaks into ions, in the gas", "formula": "C5H7MoO4", "ligands": {"acac": "acetylacetonato"}, "about": "Each species is calculated as one molecule in vacuum, in its lowest form found. Molecules are chosen to fill series, and some have never been made.", "series": ["The ions of MoO2X, in the gas", "The ions of MoOₙ(acac), in the gas", "The ions of MoO2(acac)ₙ, in the gas", "Ions by the loss of O from MoO2X, in the gas", "Ions by the loss of O from MoO2(acac)ₙ, in the gas", "Ions by the loss of X from MoO2X, in the gas", "Ions by the loss of acac from MoOₙ(acac), in the gas"], "method": {"program": "PySCF 2.15.1, with density fitting. Our own code converges most of its orbitals, by direct minimisation, moves the atoms, and does some of its sums in a faster order.", "structures": "Relaxed in ωB97X-D3(BJ) and def2-TZVP (def2-SVP on C and H past 12 atoms), with core potentials beyond Kr, and with diffuse s and p functions for an anion. Differences of its forces gave the harmonic vibrations. Hirshfeld's charges and spins rest on spherical, spin-restricted Hartree–Fock atoms in their ground configurations, with fractional fillings.", "search": "A neutral's shapes, conformers and spins were searched with the learned potential OrbMol-v2, and then with DFT. Each ion was relaxed in its likely spins, first in def2-SVP, from the neutral's structure, from forms that the potential proposed and, with up to 8 atoms, from stretched and bent ones. It's the lowest form that any start reached, even if its bonds changed. Other isomers weren't searched for, and may lie lower.", "energies": "Differences of single points on those structures, with all electrons and scalar relativity (X2C), in x2c-TZVPPall with diffuse s, p and d functions (on H, x2c-TZVPall with a diffuse s). Each electronic state is the lowest found in ωB97X-D3(BJ), and the other methods start from it. Open shells are unrestricted, and so is a singlet where that was found to lower it. The main method is ωB97M-V, whose VV10 term is added after convergence, and B2GP-PLYP is a double hybrid. Each species has the spin that is lowest in ωB97M-V, unless all three other functionals put another lower. PBE0, and r²SCAN more so, tend to spread a hole or an extra electron too widely, which makes such ions too stable. An anion counts only if it holds its electron, in ωB97M-V and at its own structure, since the energy of one that doesn't depends on the basis.", "shared_terms": "Every method's value includes the same spin–orbit shift, from two-component X2C with Boettger's screening, in a split-valence basis, with 30% exact and 70% non-collinear Slater exchange, whose spin part is scaled where a transition metal's spin would otherwise change. In tests that scaling itself lowered a state by up to 0.14 eV (2% of an ionisation energy), and which states had it isn't recorded. The shift can also miss much of a degenerate level's lowering, which matters most in small radicals of heavy metals. Adiabatic values and thresholds are for 0 K, with the same unscaled zero-point energies. Vertical ones have none. An affinity is positive where the anion lies below the neutral.", "neutrals_whose_search_was_refined_in_PBE0-D3(BJ)_in_dft": ["MoO2(acac)", "MoO2", "acac"]}, "checks_against_measurements": ["On 24 measured vertical ionisation energies of transition metals' compounds (d⁰ and d¹⁰ halides and oxides, metallocenes and two carbonyls), ωB97M-V is off by a mean of 0.22 eV (2.3%), which passes the limit of 5% that was set beforehand, as do its trends. It had no case like this one, so this counts as unchecked.", "On 23 measured adiabatic ionisation energies of transition metals' compounds (small oxides, carbonyls, Cp compounds and three monofluorides), ωB97M-V is off by a mean of 0.22 eV (2.9%), which passes the limit of 5% that was set beforehand, as do its trends. It had no case like this one, so this counts as unchecked.", "On 36 measured adiabatic electron affinities of transition metals' compounds (mostly oxides and carbonyls, with only two halides), ωB97M-V is off by a mean of 0.20 eV (9.8%), which passes the limit of 12% that was set beforehand, as do its trends. It had no case like this one, so this counts as unchecked.", "On 14 measured vertical detachment energies (two thirds of them of metal halides' closed-shell anions), ωB97M-V is off by a mean of 0.13 eV (2.7%), but that is too few to judge. It gave no value for 1 more. Its mean signed error is -2.0%, and its largest is 0.22 eV. Its differences between related molecules are 17% off, and 5 of the 5 that are clearly not zero have the right sign. The other methods' mean errors are PBE0-D3(BJ) 11.1% on 14, r²SCAN-D4 15.0% on 14, B2GP-PLYP-D3(BJ) 5.4% on 14, CCSD(T) 1.2% on 14.", "On 16 measured thresholds of dissociative ionisation (of halomethanes, three hydrides and three carbonyls), ωB97M-V is off by a mean of 0.25 eV (2.1%), which passes the limit of 3% that was set beforehand, as do its trends. It had no case like this one, so this counts as unchecked.", "Vertical affinities and the other thresholds have no check of their own."], "check_of_the_search": "120 of these molecules, of up to 25 atoms, were drawn at random and calculated again from other starts, with twice the search. Of 63 main-group ones, 59 kept their ionisation energies and adiabatic affinity within 0.05 eV (about 0.5% of an ionisation energy), and in 1 a value changed by over 0.2 eV or only one search found the ion. Of 57 with a transition metal, 54 kept their ionisation energies and adiabatic affinity within 0.05 eV (about 0.5% of an ionisation energy), and in none a value changed by over 0.2 eV or only one search found the ion.", "check_in_a_second_code": "Psi4 1.11 repeated ωB97M-V's single points for 56 small molecules drawn at random, from its own first guess and with no search for the electronic state. Of 99 adiabatic ionisation energies and affinities, 88 agree within 0.02 eV (about 0.2% of an ionisation energy, or 1% of an affinity), and 9 differ by over 0.1 eV. In 8 of those Psi4's total energies are the higher, as they would be if it stopped in a higher state. The median difference is 0.3 meV. ", "doubts": ["Some of these results are doubtful; see the notes after them."], "ionisation": {"vertical_ionisation_energy": {"eV": {"ωB97M-V": 7.79, "PBE0-D3(BJ)": 7.66, "r²SCAN-D4": 7.36, "B2GP-PLYP-D3(BJ)": 7.26}, "agreement": "They agree on its sign, and span 0.53 eV (7% of ωB97M-V's).", "of_which_eV": {"spin–orbit": 0.0}}, "adiabatic_ionisation_energy": {"eV": {"ωB97M-V": 7.26, "PBE0-D3(BJ)": 7.12, "r²SCAN-D4": 6.92, "B2GP-PLYP-D3(BJ)": 6.9}, "agreement": "They agree on its sign, and span 0.36 eV (5% of ωB97M-V's).", "of_which_eV": {"zero-point": 0.02, "spin–orbit": 0.0}}, "the_ion's_relaxation_from_the_neutral's_structure_in_ωB97M-V_eV": -0.55, "the_orbital_that_is_emptied_in_ωB97M-V": {"percent_on": {"Mo 4d": 65, "O 2p": 24, "beyond the free atoms' filled and partly filled shells": 5}, "rms_radius_Å": 1.4, "without_that_electron_it_is_a": "singlet"}}, "attachment": {"vertical_electron_affinity": {"eV": {"ωB97M-V": 0.99, "PBE0-D3(BJ)": 1.17, "r²SCAN-D4": 1.22, "B2GP-PLYP-D3(BJ)": 0.89}, "agreement": "They agree on its sign, and span 0.33 eV (33% of ωB97M-V's).", "of_which_eV": {"spin–orbit": 0.0}}, "adiabatic_electron_affinity": {"eV": {"ωB97M-V": 1.3, "PBE0-D3(BJ)": 1.45, "r²SCAN-D4": 1.52, "B2GP-PLYP-D3(BJ)": 1.22}, "agreement": "They agree on its sign, and span 0.30 eV (23% of ωB97M-V's).", "of_which_eV": {"zero-point": 0.08, "spin–orbit": 0.0}}, "anion's_vertical_detachment_energy": {"eV": {"ωB97M-V": 1.6, "PBE0-D3(BJ)": 1.73, "r²SCAN-D4": 1.73, "B2GP-PLYP-D3(BJ)": 1.45}, "agreement": "They agree on its sign, and span 0.28 eV (18% of ωB97M-V's).", "of_which_eV": {"spin–orbit": 0.0}}, "the_ion's_relaxation_from_the_neutral's_structure_in_ωB97M-V_eV": -0.24, "the_extra_electron's_orbital_in_the_relaxed_anion_in_ωB97M-V": {"percent_on": {"C 2p": 64, "O 2p": 21, "H 1s": 8}, "rms_radius_Å": 2.1, "without_that_electron_it_is_a": "doublet"}}, "breaking": {"a_threshold_is": "The least energy that an electron has to bring, for two parts at rest in their lowest forms. An ion can appear later than that, since no barrier or rate of breaking is calculated, and attachment happens only at the molecule's resonances, which aren't calculated either. A negative threshold means that the step gives out energy. To break a bond into neutrals or an ion pair, an electron usually has to excite the molecule first, which can take several eV more than the energy given. Only the breaks that are listed were calculated, and another, such as one within a ligand or the loss of H2 or HX, may need less.", "breaks": [{"parts": [{"species": "MoO(acac)", "name": "(acetylacetonato)oxomolybdenum", "spins": {"MoO(acac)": "doublet", "MoO(acac)⁺": "triplet", "MoO(acac)⁻": "singlet"}, "in_ωB97M-V_eV": {"adiabatic ionisation energy": 6.46, "adiabatic electron affinity": 0.97}}, {"species": "O", "name": "oxygen atom", "spins": {"O": "triplet", "O⁺": "quartet", "O⁻": "doublet"}, "in_ωB97M-V_eV": {"adiabatic ionisation energy": 13.79, "adiabatic electron affinity": 1.47}}], "thresholds": [{"bond dissociation energy at 0 K": "MoO2(acac) → MoO(acac) + O", "eV": {"ωB97M-V": 6.37, "PBE0-D3(BJ)": 6.33, "r²SCAN-D4": 6.69, "B2GP-PLYP-D3(BJ)": 6.68}, "agreement": "They agree on its sign, and span 0.36 eV (6% of ωB97M-V's).", "of_which_eV": {"zero-point": -0.1, "spin–orbit": -0.01}}, {"dissociative ionisation": "e⁻ + MoO2(acac) → MoO(acac)⁺ + O + 2 e⁻", "eV": {"ωB97M-V": 12.84, "PBE0-D3(BJ)": 12.79, "r²SCAN-D4": 13.19, "B2GP-PLYP-D3(BJ)": 13.14}, "agreement": "They agree on its sign, and span 0.40 eV (3% of ωB97M-V's).", "of_which_eV": {"zero-point": -0.1, "spin–orbit": 0.0}, "dissociation_energy_of_MoO2(acac)⁺_into_these_in_ωB97M-V_eV": 5.58}, {"dissociative ionisation": "e⁻ + MoO2(acac) → MoO(acac) + O⁺ + 2 e⁻", "eV": {"ωB97M-V": 20.16, "PBE0-D3(BJ)": 20.16, "r²SCAN-D4": 20.38, "B2GP-PLYP-D3(BJ)": 20.33}, "agreement": "They agree on its sign, and span 0.22 eV (1% of ωB97M-V's).", "of_which_eV": {"zero-point": -0.1, "spin–orbit": -0.01}, "dissociation_energy_of_MoO2(acac)⁺_into_these_in_ωB97M-V_eV": 12.9}, {"dissociative attachment": "e⁻ + MoO2(acac) → MoO(acac)⁻ + O", "eV": {"ωB97M-V": 5.4, "PBE0-D3(BJ)": 5.35, "r²SCAN-D4": 5.59, "B2GP-PLYP-D3(BJ)": 5.86}, "agreement": "They agree on its sign, and span 0.51 eV (9% of ωB97M-V's).", "of_which_eV": {"zero-point": -0.17, "spin–orbit": 0.0}, "dissociation_energy_of_MoO2(acac)⁻_into_these_in_ωB97M-V_eV": 6.7}, {"dissociative attachment": "e⁻ + MoO2(acac) → MoO(acac) + O⁻", "eV": {"ωB97M-V": 4.9, "PBE0-D3(BJ)": 4.97, "r²SCAN-D4": 5.2, "B2GP-PLYP-D3(BJ)": 5.31}, "agreement": "They agree on its sign, and span 0.41 eV (8% of ωB97M-V's).", "of_which_eV": {"zero-point": -0.1, "spin–orbit": -0.01}, "dissociation_energy_of_MoO2(acac)⁻_into_these_in_ωB97M-V_eV": 6.2}, {"ion pair": "e⁻ + MoO2(acac) → MoO(acac)⁺ + O⁻ + e⁻", "eV": {"ωB97M-V": 11.37, "PBE0-D3(BJ)": 11.42, "r²SCAN-D4": 11.7, "B2GP-PLYP-D3(BJ)": 11.76}, "agreement": "They agree on its sign, and span 0.39 eV (3% of ωB97M-V's).", "of_which_eV": {"zero-point": -0.1, "spin–orbit": 0.0}}]}, {"parts": [{"species": "MoO2", "name": "molybdenum dioxide", "spins": {"MoO2": "triplet", "MoO2⁺": "doublet", "MoO2⁻": "quartet"}, "in_ωB97M-V_eV": {"adiabatic ionisation energy": 8.63, "adiabatic electron affinity": 2.09}}, {"species": "acac", "name": "the neutral radical of the acetylacetonato ligand", "spins": {"acac": "doublet", "acac⁺": "singlet", "acac⁻": "singlet"}, "in_ωB97M-V_eV": {"adiabatic ionisation energy, to acac⁺ (rearranged)": 8.28, "adiabatic electron affinity": 2.71}, "notes": ["acac⁺ has 1 new O–C contact at a bonding distance (1.54 Å).", "In the search's def2-SVP, the lowest form with the neutral's bonds is a triplet 1.3 eV higher, which may not be a minimum."]}], "thresholds": [{"bond dissociation energy at 0 K": "MoO2(acac) → MoO2 + acac", "eV": {"ωB97M-V": 5.22, "PBE0-D3(BJ)": 5.17, "r²SCAN-D4": 5.16, "B2GP-PLYP-D3(BJ)": 5.38}, "agreement": "They agree on its sign, and span 0.22 eV (4% of ωB97M-V's).", "of_which_eV": {"zero-point": -0.14, "spin–orbit": 0.0}}, {"dissociative ionisation": "e⁻ + MoO2(acac) → MoO2⁺ + acac + 2 e⁻", "eV": {"ωB97M-V": 13.85, "PBE0-D3(BJ)": 13.85, "r²SCAN-D4": 13.81, "B2GP-PLYP-D3(BJ)": 13.98}, "agreement": "They agree on its sign, and span 0.17 eV (1% of ωB97M-V's).", "of_which_eV": {"zero-point": -0.13, "spin–orbit": 0.0}, "dissociation_energy_of_MoO2(acac)⁺_into_these_in_ωB97M-V_eV": 6.59}, {"dissociative ionisation": "e⁻ + MoO2(acac) → MoO2 + acac⁺ (rearranged) + 2 e⁻", "eV": {"ωB97M-V": 13.51, "PBE0-D3(BJ)": 13.54, "r²SCAN-D4": 13.58, "B2GP-PLYP-D3(BJ)": 13.69}, "agreement": "They agree on its sign, and span 0.18 eV (1% of ωB97M-V's).", "of_which_eV": {"zero-point": -0.11, "spin–orbit": 0.0}, "dissociation_energy_of_MoO2(acac)⁺_into_these_in_ωB97M-V_eV": 6.25}, {"dissociative attachment": "e⁻ + MoO2(acac) → MoO2⁻ + acac", "eV": {"ωB97M-V": 3.13, "PBE0-D3(BJ)": 3.11, "r²SCAN-D4": 3.19, "B2GP-PLYP-D3(BJ)": 3.5}, "agreement": "They agree on its sign, and span 0.39 eV (12% of ωB97M-V's).", "of_which_eV": {"zero-point": -0.15, "spin–orbit": 0.0}, "dissociation_energy_of_MoO2(acac)⁻_into_these_in_ωB97M-V_eV": 4.44}, {"dissociative attachment": "e⁻ + MoO2(acac) → MoO2 + acac⁻", "eV": {"ωB97M-V": 2.51, "PBE0-D3(BJ)": 2.48, "r²SCAN-D4": 2.45, "B2GP-PLYP-D3(BJ)": 2.57}, "agreement": "They agree on its sign, and span 0.12 eV (5% of ωB97M-V's).", "of_which_eV": {"zero-point": -0.13, "spin–orbit": 0.0}, "dissociation_energy_of_MoO2(acac)⁻_into_these_in_ωB97M-V_eV": 3.81}, {"ion pair": "e⁻ + MoO2(acac) → MoO2⁺ + acac⁻ + e⁻", "eV": {"ωB97M-V": 11.14, "PBE0-D3(BJ)": 11.17, "r²SCAN-D4": 11.1, "B2GP-PLYP-D3(BJ)": 11.17}, "agreement": "They agree on its sign, and span 0.07 eV (1% of ωB97M-V's).", "of_which_eV": {"zero-point": -0.12, "spin–orbit": 0.0}}]}], "notes": ["In ωB97M-V the lowest dissociative ionisation here is e⁻ + MoO2(acac) → MoO(acac)⁺ + O + 2 e⁻, at 12.84 eV. It's the lowest in the other methods too.", "In ωB97M-V the lowest dissociative attachment here is e⁻ + MoO2(acac) → MoO2 + acac⁻, at 2.51 eV. It's the lowest in the other methods too."]}, "structures": [{"species": "MoO2(acac)", "spin": "doublet", "⟨S²⟩_in_ωB97M-V": 0.75, "in_ωB97X-D3(BJ)": {"parts": [{"part": "Mo", "count": 1, "Hirshfeld_charge_e": 0.85, "Hirshfeld_spin": 0.84}, {"part": "O", "count": 2, "distances_Å": {"Mo–O": 1.689}, "Hirshfeld_charge_e": -0.41, "Hirshfeld_spin": 0.03}, {"part": "acac", "count": 1, "distances_Å": {"Mo–O": [2.044, 2.045]}, "Hirshfeld_charge_e": -0.04, "Hirshfeld_spin": 0.09}], "angles_degrees": {"O–Mo–O": [85, 112, 118]}, "zero_point_energy_eV": 3.266, "atoms_Å": "Mo 0.000 0.000 0.000; O -1.608 -0.469 0.213; O 0.350 1.650 0.070; C 2.933 -2.610 1.897; C 2.178 -1.978 0.763; O 1.292 -1.122 1.120; C 2.457 -2.331 -0.565; C 1.797 -1.787 -1.676; C 2.158 -2.220 -3.068; O 0.866 -0.908 -1.613; H 2.214 -3.102 2.570; H 3.677 -3.338 1.551; H 3.430 -1.816 2.476; H 3.233 -3.074 -0.744; H 2.956 -2.974 -3.080; H 2.473 -1.336 -3.644; H 1.258 -2.623 -3.558"}}, {"species": "MoO2(acac)⁺", "spin": "singlet", "spins_relaxed": ["singlet", "triplet"], "starts_relaxed": {"by the learned potential": 26, "by DFT": 3}, "in_ωB97X-D3(BJ)": {"parts": [{"part": "Mo", "count": 1, "Hirshfeld_charge_e": 1.13}, {"part": "O", "count": 2, "distances_Å": {"Mo–O": 1.646}, "Hirshfeld_charge_e": -0.25}, {"part": "acac", "count": 1, "distances_Å": {"Mo–O": [1.936, 1.936]}, "Hirshfeld_charge_e": 0.38}], "angles_degrees": {"O–Mo–O": [91, 109, 111, 116]}, "zero_point_energy_eV": 3.284, "atoms_Å": "Mo 0.000 0.000 0.000; O -1.590 0.324 0.275; O 0.846 1.419 -0.020; C 2.776 -2.402 1.941; C 1.966 -1.861 0.819; O 0.831 -1.296 1.174; C 2.359 -1.982 -0.525; C 1.582 -1.665 -1.651; C 2.002 -2.004 -3.036; O 0.406 -1.081 -1.554; H 2.148 -3.089 2.531; H 3.678 -2.918 1.592; H 3.054 -1.570 2.609; H 3.309 -2.482 -0.713; H 2.954 -2.547 -3.060; H 2.087 -1.071 -3.617; H 1.208 -2.605 -3.509"}}, {"species": "MoO2(acac)⁻", "spin": "triplet", "⟨S²⟩_in_ωB97M-V": 2.03, "spins_relaxed": ["singlet", "triplet"], "electronic_energies_of_other_low_spins_over_this_one_eV": {"singlet": {"ωB97M-V": 0.03, "PBE0-D3(BJ)": 0.03, "r²SCAN-D4": 0.05, "B2GP-PLYP-D3(BJ)": 0.03, "note": "This is a mixture of spins (⟨S²⟩ is 1.03 in ωB97M-V), so the pure singlet's gap may differ much. It's probably about twice as large."}}, "starts_relaxed": {"by the learned potential": 44, "by DFT": 4}, "in_ωB97X-D3(BJ)": {"parts": [{"part": "Mo", "count": 1, "Hirshfeld_charge_e": 0.79, "Hirshfeld_spin": 0.85}, {"part": "O", "count": 2, "distances_Å": {"Mo–O": 1.715}, "Hirshfeld_charge_e": -0.5, "Hirshfeld_spin": 0.05}, {"part": "acac", "count": 1, "distances_Å": {"Mo–O": [1.977, 1.978]}, "Hirshfeld_charge_e": -0.79, "Hirshfeld_spin": 1.04}], "angles_degrees": {"O–Mo–O": [90, 112, 117]}, "zero_point_energy_eV": 3.19, "atoms_Å": "Mo 0.000 0.000 0.000; O -1.638 -0.457 0.217; O 0.352 1.676 0.073; C 2.883 -2.562 1.941; C 2.142 -1.950 0.785; O 1.212 -1.054 1.156; C 2.403 -2.285 -0.546; C 1.763 -1.761 -1.672; C 2.106 -2.178 -3.075; O 0.786 -0.840 -1.609; H 2.182 -3.074 2.626; H 3.634 -3.292 1.599; H 3.396 -1.782 2.533; H 3.185 -3.030 -0.724; H 2.908 -2.933 -3.088; H 2.434 -1.308 -3.672; H 1.220 -2.599 -3.585"}}], "notes_on_the_results": {"doubts": ["The singlet of MoO2(acac)⁻ lies too close to its triplet to be sure of its spin.", "The quartet of MoO(acac) lies too close to its doublet to be sure of its spin.", "In ωB97M-V, MoO(acac)⁻ is a mixture of spins (⟨S²⟩ is 0.64, against 0.00 for a pure singlet), and no energy is corrected for that.", "In the reference determinant of B2GP-PLYP-D3(BJ), MoO2⁺ is a mixture of spins (⟨S²⟩ is 0.91, against 0.75 for a pure doublet), which makes B2GP-PLYP-D3(BJ) less sure."]}, "run_times": ["ωB97X-D3(BJ) relaxations of a neutral species, with its vibrations, and its single points in four functionals and with spin–orbit coupling, and its ions at that structure, its Hartree–Fock orbitals and its dipole in small fields, in PySCF, 3 runs (14 to 17 atoms): 653 to 3,287 s each on 8 vCPUs (AMD EPYC).", "search over the ions' shapes, conformers and spins, with the learned potential OrbMol-v2, 4 runs (3 to 17 atoms): 17 to 159 s each on 4 vCPUs (AMD EPYC).", "ωB97X-D3(BJ) relaxations of a cation, with its vibrations, and its single points in four functionals and with spin–orbit coupling, in PySCF, 3 runs (14 to 17 atoms): 431 to 1,575 s each on 8 vCPUs (AMD EPYC, Intel Xeon).", "ωB97X-D3(BJ) relaxations of an anion, with its vibrations, and its single points in four functionals and with spin–orbit coupling, in PySCF, 3 runs (14 to 17 atoms): 517 to 4,554 s each on 8 vCPUs (AMD EPYC, Intel Xeon).", "search over shapes, conformers and spins, with the learned potential OrbMol-v2 (16 atoms): 78 s on 4 vCPUs (AMD EPYC).", "ωB97X-D3(BJ) relaxations of a neutral species, with its vibrations, and its single points in four functionals and with spin–orbit coupling, and its ions at that structure, its Hartree–Fock orbitals and its dipole in small fields, in PySCF, 2 runs (1 to 3 atoms): 36 to 447 s each on 4 vCPUs (AMD EPYC).", "ωB97X-D3(BJ) relaxations of a cation, with its vibrations, and its single points in four functionals and with spin–orbit coupling, in PySCF, 2 runs (1 to 3 atoms): 7 to 229 s each on 4 vCPUs (AMD EPYC).", "ωB97X-D3(BJ) relaxations of an anion, with its vibrations, and its single points in four functionals and with spin–orbit coupling, in PySCF, 2 runs (1 to 3 atoms): 10 to 383 s each on 4 vCPUs (AMD EPYC)."]}